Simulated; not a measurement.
{"material": "A free film of wurtzite (P6₃mc) ZnO with (0001) faces, 6 layers of cations thick, in a 2×2 cell, at its crystal's own lattice, with 3 × (F⁻ added on the polarisation's positive face and H⁺ added on its negative one) in the cell", "series": ["A free film of a compound in the phase wurtzite (P6₃mc) with (0001) faces, 6 layers of cations thick, in a 2×2 cell, at its crystal's own lattice, with 3 × (F⁻ added on the polarisation's positive face and H⁺ added on its negative one) in the cell. What changes is the compound.", "A free film of wurtzite (P6₃mc) ZnO with (0001) faces, 6 layers of cations thick, in a 2×2 cell, at its crystal's own lattice. What changes is what cancels the polarisation's bound charge.", "A free film of wurtzite (P6₃mc) ZnO with (0001) faces, 6 layers of cations thick, in a 2×2 cell, at its crystal's own lattice, with n × (F⁻ added on the polarisation's positive face and H⁺ added on its negative one) in the cell. What changes is the number n."], "method": "Plane-wave PAW DFT in VASP 6.6.1, with static nuclei and a 600 eV cutoff, on a neutral periodic film of Zn24O24F3H3 with 14 Å of vacuum and a dipole correction. It was cut from the crystal's r²SCAN+rVV10 structure (indexed on a cell of 3.231, 3.231 and 5.200 Å at 90.0°, 90.0° and 120.0°), with a face of 6.461 × 6.461 Å at 60.0°. Energies are on a 3×3 k-mesh. There is no vibrational energy, substrate or electrode. The learned potential PET-MAD, with an electrostatic term of ours, relaxed 858 arrangements of a face on 1 cut of the crystal, with the inside held, and then 24 whole films. With its steps, r²SCAN+rVV10 relaxed 1 structure. No larger cell was searched, and no other phase unless the film fell into it. Its cations were cut only as they can be in the face's smallest cell. Every atom was free, with no symmetry. The other functionals' values are single points on that structure and on its crystal's. By our own marks, a film keeps its phase if at most a twentieth of its middle layers' bonds break, as few are new, and as vectors they lie within 0.28 Å of the crystal's on average. A bond that moves by over 1.2 Å counts as broken.", "known_errors": ["We have no measured energy for this sort of ending.", "The crystals' ionisation energies in HSE06, one-shot or self-consistent, against 9 from photoemission on oxides and GaN: 7% off on average (our mark is 10%), and 3 are too large in size; the changes between them are 71% off (mark 50%), and 24 of 27 go the right way. This missed our marks.", "A search with twice the effort, from another seed, found a lower form, by over 0.02 J/m², in 3 of 34 films with an ending or moved ions that keep their phase. The largest gain was 0.09 J/m², or 8% of their mean surface energy.", "The records give the forms so found, but a film with no such start may have missed as much.", "With hydrogen on the faces, the levels depend on which of several nearly tied arrangements is lowest. In 33 of our first 94 watered films with several forms, those within 0.1 eV of each other differed by over 0.5 eV in the vacuum's step, and by up to 1.9 eV, or 30% of an ionisation energy.", "In PBEsol, Quantum ESPRESSO's energies for each area differ from VASP's by 1.1% on average, in 82 of our bare films.", "On average over the 27 of our bare ZnO films that had both, one-shot HSE06 differs from self-consistent HSE06 by 0.4% in the energy for each area, +0.32 eV (+5.0%) in the ionisation energy and +0.09 eV (+3.4%) in the gap."], "doubts": ["Some of these results are doubtful; see the notes after them."], "thickness_at_the_crystal's_density_nm": 1.56, "r²SCAN+rVV10_phase": "Of the 48 bonds that its middle has as cut, it has broken 0, and it has made 0 new. As vectors they lie 0.10 Å from the crystal's. The coordination there is 3.9. So it keeps its phase.", "energies": {"about": "The film's energy over that of its crystal and the gases, for the area of its two faces, so it's their mean. The cell takes up 3 HF, as free molecules at 0 K.", "excess_energy_J_per_m2": {"r²SCAN+rVV10": 0.697, "r²SCAN": 0.582, "PBEsol": 0.574, "LDA": 0.603, "spread_as_percent_of_the_main_value": 18}, "the_compound's_usual_phase": "wurtzite (P6₃mc)", "the_film's_energy_over_that_phase's_crystal_and_the_gases_meV_per_cation": {"r²SCAN+rVV10": 131.1, "r²SCAN": 109.4, "PBEsol": 108.0, "LDA": 113.4}, "energy_of_the_change_from_the_bare_film_eV": {"for": "each pair of charges", "r²SCAN+rVV10": -1.948, "r²SCAN": -1.909, "PBEsol": -1.627, "LDA": -1.594, "methods_agree_on_the_sign": "yes"}}, "r²SCAN+rVV10_stress": {"about": "The film's stress beyond its crystal's, as the mean of its two faces. It's positive where a face would shrink, and x is along the cell's first axis.", "excess_stress_N_per_m": {"xx": 2.88, "yy": 2.89, "xy": 0.0}}, "r²SCAN+rVV10_polarisation": {"the_crystal's_bound_charge_by_formal_charges": "1.92 e on each face of the cell (85 μC/cm²), positive on the top", "opposite_charge_of_the_moved_ions_e": 3, "cations'_mean_shift_against_the_anions_along_x_y_and_the_normal_A": {"in_the_crystal": [0.0, 0.0, 0.624], "in_the_film's_middle": [0.0, 0.0, 0.728]}, "about_that_shift": "The film's is the crystal's, plus the mean change in each middle cation's offset from the centre of the 5 anions that are its nearest in the unstrained crystal.", "that_shift_in_the_middle_along_the_crystal's_as_percent_of_it": 117}, "levels_eV": {"the_top's_vacuum_over_the_bottom's": {"r²SCAN+rVV10": 5.78, "r²SCAN": 5.94, "PBEsol": 5.55, "LDA": 5.57}, "a_triplet's_energy_over_this_state_in_r²SCAN+rVV10": "about 0.8. "}, "r²SCAN+rVV10_structure": {"about": "Coordinations are Hoppe's effective ones, with their weighted bond lengths. An anion's charge is Bader's, with its hydrogens'. A face's anions are those down to 1.2 Å under its outer layer of cations.", "space_group_within_0.05_A": "Cm", "its_cut_leaves_two_like_faces": false, "the_crystal": {"coordination": 4.0, "bond_A": 1.969, "bader_charge_e": 1.27, "anions": ["8 O on 4 cations at 1.97 Å, -1.27 e"]}, "layers_of_cations_from_the_top": {"coordination": [5.2, 3.9, 3.9, 3.9, 3.9, 3.8], "bond_A": [2.066, 1.974, 1.975, 1.975, 1.978, 1.97], "bader_charge_e": [1.39, 1.27, 1.26, 1.26, 1.25, 1.24]}, "spacings_between_them_A": [2.71, 2.644, 2.639, 2.639, 2.645], "their_changes_from_the_crystal's_percent": [4.2, 1.7, 1.5, 1.5, 1.7], "each_face's_anions_and_any_foreign_ones_inside": {"top": ["3 F on 3 cations at 2.12 Å, -0.76 e", "4 O on 4 cations at 2.00 Å, -1.20 e"], "bottom": ["1 O on 3 cations at 1.91 Å, -1.26 e", "3 OH on 3 cations at 2.05 Å, -0.72 e"]}, "cell_A": [[6.461, 0.0, 0.0], [3.231, 5.596, 0.0], [0.0, 0.0, 30.1]], "fractional_positions": {"F": "0.0069 0.9919 0.7667; 0.4920 0.5068 0.7667; 0.0069 0.5067 0.7667", "Zn": "0.8352 0.3351 0.7368; 0.3254 0.8252 0.7288; 0.3254 0.3547 0.7288; 0.8548 0.8252 0.7288; 0.6671 0.1668 0.6425; 0.1704 0.1668 0.6425; 0.6672 0.6700 0.6424; 0.1683 0.6679 0.6358; 0.8349 0.3342 0.5544; 0.8322 0.8355 0.5525; 0.3361 0.3317 0.5524; 0.3362 0.8358 0.5524; 0.1682 0.6677 0.4655; 0.6689 0.1680 0.4652; 0.6689 0.6665 0.4652; 0.1672 0.1681 0.4651; 0.3365 0.3353 0.3777; 0.3364 0.8316 0.3777; 0.8352 0.8339 0.3776; 0.8327 0.3352 0.3774; 0.1690 0.1673 0.2908; 0.1455 0.6789 0.2894; 0.6804 0.6791 0.2893; 0.6804 0.1440 0.2893", "O": "0.6626 0.1625 0.7059; 0.1802 0.1625 0.7059; 0.6626 0.6800 0.7059; 0.1686 0.6684 0.6982; 0.8349 0.3345 0.6183; 0.8294 0.8373 0.6159; 0.3376 0.3290 0.6159; 0.3377 0.8374 0.6159; 0.1682 0.6677 0.5291; 0.6694 0.1688 0.5288; 0.6695 0.6650 0.5288; 0.1656 0.1689 0.5287; 0.3351 0.3343 0.4412; 0.3351 0.8341 0.4412; 0.8350 0.8342 0.4412; 0.8348 0.3343 0.4408; 0.1689 0.1673 0.3534; 0.1696 0.6669 0.3528; 0.6679 0.1681 0.3527; 0.6679 0.6671 0.3527; 0.8344 0.3345 0.2656; 0.3359 0.8329 0.2655; 0.3360 0.3347 0.2655; 0.8356 0.8339 0.2629", "H": "0.8377 0.3329 0.2334; 0.3340 0.8362 0.2333; 0.3341 0.3333 0.2333"}}, "notes_on_the_results": {"doubts": ["The gap of the film is closed in r²SCAN+rVV10, so electrons may have moved between its faces or into empty states. Its k-mesh is then too coarse, so its energies and the vacuum's step are unsure, and no band edge is given.", "By formal charges, the crystal's polarisation and any moved ions leave over 11 μC/cm² on each face. So its energy and stress include those of the field and the changed polarisation throughout it, and aren't its faces' own.", "The bare film that its change counts from is only metastable, 0.14 J/m² over one that has left the phase, in r²SCAN+rVV10."]}, "run_times": ["a crystal's r²SCAN+rVV10 relaxation in VASP, with steps from PET-MAD (4 atoms): 283 s on 8 vCPUs (AMD EPYC).", "a search of the faces with the learned potential PET-MAD, 5 runs (12 to 54 atoms): 166 to 314 s each on 16 vCPUs (AMD EPYC, Intel Xeon).", "a film's r²SCAN+rVV10 relaxation in VASP, with steps from PET-MAD, 2 runs (54 atoms): 2,905 to 3,435 s each on 32 vCPUs (AMD EPYC).", "relaxations with the learned potential PET-MAD, 2 runs (12 to 54 atoms): 30 to 31 s each on 8 vCPUs (AMD EPYC, Intel Xeon).", "a film's single points in VASP, in r²SCAN+rVV10, r²SCAN, PBEsol and the LDA, with Bader's charges by critic2 (54 atoms): 4,162 s on 32 vCPUs (AMD EPYC).", "a film's r²SCAN+rVV10 single point in VASP, as a triplet (54 atoms): 938 s on 32 vCPUs (AMD EPYC).", "a crystal's single points in VASP, in r²SCAN+rVV10, r²SCAN, PBEsol and the LDA, with Bader's charges by critic2 (16 atoms): 358 s on 16 vCPUs (Intel Xeon).", "a crystal's single points in VASP, in r²SCAN+rVV10, r²SCAN, PBEsol and the LDA, with Bader's charges by critic2, 2 runs (4 atoms): 164 to 258 s each on 8 vCPUs (AMD EPYC).", "a film's r²SCAN+rVV10 relaxation in VASP, with steps from PET-MAD, 10 runs (12 atoms): 324 to 2,549 s each on 8 vCPUs (AMD EPYC, Intel Xeon).", "a film's single points in VASP, in r²SCAN+rVV10, r²SCAN, PBEsol and the LDA, with Bader's charges by critic2 (12 atoms): 905 s on 8 vCPUs (AMD EPYC).", "a film's r²SCAN+rVV10 single point in VASP, as a triplet (12 atoms): 965 s on 8 vCPUs (AMD EPYC).", "a molecule's r²SCAN+rVV10 relaxation in VASP, and its single points in the other functionals (2 atoms): 496 s on 16 vCPUs (AMD EPYC).", "a crystal's one-shot HSE06 single point in VASP, after one in r²SCAN+rVV10 (4 atoms): 370 s on 8 vCPUs (AMD EPYC).", "a crystal's one-shot HSE06 single point in VASP, after one in r²SCAN+rVV10 (16 atoms): 521 s on 16 vCPUs (AMD EPYC)."]}